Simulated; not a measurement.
{"formula": "RbCuZrS3", "space_group": "Cmcm", "property": "the gap and the moments in a hybrid functional", "method": {"name": "a hybrid functional, starting from the crystal as relaxed in r²SCAN", "program": "dft", "settings": {"hybrid": "r2SCANh"}, "run_in": "r²SCANh", "as_run": ["The DFT code calculated the crystal as relaxed in r²SCAN, with no atom moved, in r²SCANh, which has 10% exact exchange at every range, with the rest of exchange and correlation from r²SCAN."], "in_general": "Bands and any moments are made self-consistent in the hybrid from the ground state's magnetic order, with atoms held and without spin–orbit coupling. The less a crystal screens, the more exact exchange it needs. In our tests against 125 nonmagnetic solids' measured gaps, HSE06 was mostly nearer where PBE0 gave under 5 eV, which averaged 0.5 too wide. PBE0 was nearer above. Beyond 6.5 eV both fell short. The DFT code gives the levels and the moments, and our own scripts find the band edges among them."}, "notes": ["The DFT code calculated the crystal as relaxed in r²SCAN, with no atom moved, in r²SCANh, which has 10% exact exchange at every range, with the rest of exchange and correlation from r²SCAN."], "structure": {"cell": {"a": 3.767, "b": 14.742, "c": 9.83}, "sites": [["Rb", "4c", 0, 0.2571, 0.25], ["Cu", "4c", 0, 0.5345, 0.25], ["Zr", "4a", 0, 0, 0], ["S", "4c", 0, 0.9416, 0.25], ["S", "8f", 0, 0.3841, 0.553]], "relaxed_in": "r²SCAN", "starting_structure": "a calculated one from the Alexandria database"}, "values": {"band_gap_by_r²SCANh_in_eV": 1.44}, "notes_on_the_results": {"notes": ["Band gap (r²SCANh): 1.44 eV, direct, at Γ. r²SCAN's own gap is 0.85 eV, and direct."]}, "run_times": {"this_calculation": ["r²SCANh single point (12 atoms, 81 k-points): 36 s on 16 vCPUs (Intel Xeon).", "r²SCANh single point with band energies (12 atoms, 81 k-points, bands at 5 k-points): 31 s on 16 vCPUs (AMD EPYC).", "Together these used 18 vCPU-minutes."]}}